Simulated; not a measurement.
{"formula": "TiTa5Nb4", "space_group": "P4/mmm", "property": "electric field gradients and quadrupole couplings", "method": {"name": "r²SCAN", "program": "dft", "known_error": "In our tests on 74 crystals, none a known magnet or with a U, 83 quadrupole couplings lay typically 10% from the measured ones, but small ones can be far off, and in four salts with nearly degenerate d orbitals Fe's Mössbauer splittings were mostly 1.6 to 3 times too large."}, "notes": ["The gradients are for atoms at rest. Vzz is the tensor's principal value of largest size. A coupling is the size of eQVzz/h, for the isotope's tabulated quadrupole moment Q (Stone, IAEA, INDC(NDS)-0833, 2021). A site's number counts its element's sites in the structure's order.", "Spin–orbit coupling is left out, which can move the gradients at and beside Ta. In our tests it moved some heavy elements' by next to nothing, and Bi's in Bi₂Se₃ by over half.", "The gradients are those of the magnetic state, whose order, uneven filling of the orbitals or slight distortion can give a site a gradient or an asymmetry that the structure's symmetry forbids. Where it makes a site's atoms differ, the largest is given. An NQR line leaves out the hyperfine field of that order, which would split it."], "caution": "Some of these results are doubtful; see the notes after them.", "values": {"sites": {"Ti": {"Vzz_1e21_V_per_m2": -0.02}, "Ta1": {"Vzz_1e21_V_per_m2": 1.03, "asymmetry": 0.0, "isotope": "181Ta", "quadrupole_coupling_size_MHz": 79.2, "highest_NQR_line_MHz": 17.0}, "Ta2": {"Vzz_1e21_V_per_m2": null}, "Ta3": {"Vzz_1e21_V_per_m2": -1.86, "asymmetry": 0.0, "isotope": "181Ta", "quadrupole_coupling_size_MHz": 143, "highest_NQR_line_MHz": 30.6}, "Nb1": {"Vzz_1e21_V_per_m2": 0.21, "asymmetry": 0.0, "Vzz_axis": "along c", "isotope": "93Nb", "quadrupole_coupling_size_MHz": 1.61, "highest_NQR_line_MHz": 0.268}, "Nb2": {"Vzz_1e21_V_per_m2": -0.4, "asymmetry": 0.0, "Vzz_axis": "along c", "isotope": "93Nb", "quadrupole_coupling_size_MHz": 3.1, "highest_NQR_line_MHz": 0.517}}}, "structure": {"cell": {"a": 3.31, "c": 16.421}, "sites": [["Ti", "1a", 0, 0, 0], ["Ta", "1d", 0.5, 0.5, 0.5], ["Ta", "2h", 0.5, 0.5, 0.1008], ["Ta", "2h", 0.5, 0.5, 0.2984], ["Nb", "2g", 0, 0, 0.1986], ["Nb", "2g", 0, 0, 0.3998]], "relaxed_in": "r²SCAN", "starting_structure": "a calculated one from the Alexandria database"}, "ground_state": {"method": "r²SCAN", "program": "dft", "energy_above_hull_meV_per_atom": 30, "magnetic_order": "antiferromagnetic"}, "notes_on_the_results": {"notes": ["In 10²¹ V/m², Vzz comes out as +0.2 (asymmetry 0.00) at Ta2. That isn't given as a value, since it changes much with the k-points.", "At Nb1, a coarser mesh of k-points changes the gradient by 18%.", "At Nb2, a coarser mesh of k-points changes the gradient by 20%.", "By Löwdin's projections, Nb1's d orbitals hold 4.47 electrons, and dxy + dx²−y² − (dxz + dyz)/2 − dz² is +0.03, with z along the axis of Vzz; Nb2's d orbitals hold 4.41 electrons, and dxy + dx²−y² − (dxz + dyz)/2 − dz² is −0.01, with z along the axis of Vzz. These counts move charge from anions to cations, so they compare only between sites with like neighbours, and to about 0.03 electron. A positive imbalance makes Vzz more positive, but uneven p orbitals, which aren't counted, often outweigh it.", "At Ti, Ta1 and Ta3, a coarser mesh of k-points may change the gradient by up to a quarter, or by 0.04 × 10²¹ V/m² where it is small.", "At Ti the asymmetry comes out as 0.00, and 49Ti's coupling and highest NQR line as 0.13 and 0.028 MHz. Only Vzz is given as a value, and it shows only that the gradient is near zero, since in a metal so small a one may be mostly the k-mesh's noise.", "The remaining notes are on the crystal's structure and ground state.", "Another structure of this formula, one from Alexandria in space group C2/m, lies 5 meV per atom below the crystal.", "Only some starts reach its moments, and DFT often gives such a metal moments that the real one lacks, so this one's may not be real."]}, "run_times": {"this_property": ["r²SCAN single point with electric field gradients, 2 runs (20 atoms, spin-polarised): 36 s (256 k-points) and 75 s (512 k-points) on 16 vCPUs.", "r²SCAN single point (20 atoms, 256 k-points, spin-polarised): 53 s on 16 vCPUs (AMD EPYC).", "Together these used 44 vCPU-minutes."]}}